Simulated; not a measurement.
{"formula": "LaCu2Ge2", "space_group": "I4/mmm", "property": "orbital make-up of the electronic states", "method": {"name": "r²SCAN, with Löwdin's projections of the states", "program": "our DFT code", "known_error": "In our tests on 61 crystals, our DFT code and VASP agreed within 0.05 eV on a centre and 1 point on a share nine times in ten, but another choice of orbitals often changes a share by 10 to 60% of itself, and typically moves a centre by 0.1 eV, or by 0.3 for an early metal's d and 0.7 for a metal's p."}, "notes": ["Our DFT code projects the states on free atoms' orbitals, made orthogonal by Löwdin's method, and our own script averages over energy, so counts and shares are approximate.", "A shell's centre is the mean energy of the middle 80% of its filled states, over all its element's atoms, and its marks are the means around their 10% and 90% points. Its count includes its share of the bonds, so a formally empty shell has one too.", "Energies are from the Fermi level, and states are counted down to −12 eV, or −17 for La 5d, Ge 4s and Ge 4p. A shell may have gaps between its marks, so its centre is a mean and needn't be a level. Weight in a distant band can pull a mark far out, and the centre too.", "Densities of states are of both spins, and are converged to about 5%, except beside narrow peaks and in dips. Those at the Fermi level are averaged over about 0.1 eV, so beside a steep edge they take in its tail.", "The rest of the states lies in shells that aren't named, such as most elements' outer s, or in no orbital, as between the atoms. Most metals' empty p shells aren't projected on, so their neighbours' counts and shares take in part of that weight.", "The d shell of La is wide enough to take in part of the neighbours' states, so its weight in the filled states and at the Fermi level can be too high.", "The f shell of La is empty in the free atom, so its count is mixed in from other states, and its weight in the filled states and at the Fermi level depends much on the projection."], "caution": "The crystal's structure or ground state is in some doubt; see the notes after the results.", "structure": {"cell": {"a": 4.224, "c": 10.136}, "sites": [["La", "2a", 0, 0, 0], ["Cu", "4d", 0, 0.5, 0.25], ["Ge", "4e", 0, 0, 0.3743]], "relaxed_in": "r²SCAN", "starting_structure": "a calculated one from the Materials Project"}, "values": {"filled_shells": {"La 5d": {"electrons_per_atom": 2.3, "centre_eV": -2.7, "lower_mark_eV": -8.3, "upper_mark_eV": -0.5}, "La 4f": {"electrons_per_atom": 0.2, "centre_eV": -1.93, "lower_mark_eV": -5.5, "upper_mark_eV": -0.2}, "Cu 3d": {"electrons_per_atom": 9.7, "centre_eV": -3.39, "lower_mark_eV": -4.3, "upper_mark_eV": -2.3}, "Ge 4s": {"electrons_per_atom": 1.4, "centre_eV": -8.92, "lower_mark_eV": -10.5, "upper_mark_eV": -3.5}, "Ge 4p": {"electrons_per_atom": 3.1, "centre_eV": -3.11, "lower_mark_eV": -6.1, "upper_mark_eV": -0.8}}, "states_at_the_fermi_level_per_eV_per_atom": 0.29, "mean_states_per_eV_per_atom_in_ranges_from_the_fermi_level": {"−1.5 to 0 eV": 0.49, "−0.3 to 0 eV": 0.32, "0 to 0.3 eV": 0.25, "0 to 1.5 eV": 0.29}, "shares_at_the_fermi_level_percent": {"Ge 4p": 40, "La 5d": 28, "Cu 3d": 14, "La 4f": 6, "Ge 4s": 3, "the rest": 8}, "states_at_the_fermi_level_per_eV_per_atom_of_its_element": {"La 5d": 0.4, "La 4f": 0.088, "Cu 3d": 0.1, "Ge 4s": 0.024, "Ge 4p": 0.29}}, "ground_state": {"method": "r²SCAN", "program": "our DFT code", "energy_above_hull_meV_per_atom": 0, "magnetic_order": "none"}, "notes_on_the_results": {"notes": ["Within 1.5 eV of the Fermi level the density of states, per eV and atom and averaged over about 0.1 eV, is highest (0.82) at the lower end of that range. Within 1.5 eV of the Fermi level it is lowest (0.14) at +0.55 eV.", "The remaining notes are on the crystal's structure and ground state.", "Learned potentials relaxed some other structures of this formula and put them higher, and DFT didn't calculate them, so one may still be lower."]}, "run_times": {"this_property": ["Our DFT code, r²SCAN single point with density of states (5 atoms, 9×9×9 k-mesh, 17×17×17 k-mesh for the density of states): 16 s on 4 vCPUs (AMD EPYC)."]}}